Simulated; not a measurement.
{"formula": "V4CP2", "space_group": "P-62m", "property": "magnetic moments under pressure", "method": {"name": "r²SCAN, from cells of slightly less and more volume with the shape and atoms relaxed, at 0 K", "program": "dft", "known_error": "In our tests of r²SCAN on three strongly magnetic metals, the net moment's fall with pressure was within 12% of the measured one in two of them, but three times too small in YFe₂, and in 29 crystals whose d ln m/d ln V was 1 or more, another meta-GGA found no magnetic order in half, and typically differed by a factor of two in the rest."}, "caution": "The crystal's structure or ground state is in some doubt; see the notes after the results.", "structure": {"cell": {"a": 9.488, "c": 3.15}, "sites": [["V", "3f", 0.186, 0, 0], ["V", "3f", 0.4665, 0, 0], ["V", "6k", 0.2077, 0.7559, 0.5], ["C", "3g", 0.3304, 0, 0.5], ["P", "1b", 0, 0, 0.5], ["P", "2c", "1/3", "2/3", 0], ["P", "3f", 0.7175, 0, 0]], "relaxed_in": "r²SCAN", "starting_structure": "a calculated one from the Materials Project"}, "values": {"log_moment_slope_with_log_volume": null, "hydrostatic_bulk_modulus_GPa": 219}, "ground_state": {"method": "r²SCAN", "program": "dft", "energy_above_hull_meV_per_atom": 0, "magnetic_order": "ferromagnetic", "kind_of_order_is_decided_in_this_method": false}, "notes_on_the_results": {"notes": ["With 2% less and more volume (steps of 0.02 in ln V), and the shape and atoms relaxed, in the same magnetic order, the pressure changes by +4.60 and −4.17 GPa, which is a bulk modulus of 219 GPa. Each 1% of volume changes a by 0.32% and c by 0.35%.", "The moments are too weak for a slope, at 0.045 μB per atom. From the squeezed cell to the stretched one, the integral of the spin density's size is 0.000, 0.045 and 0.089 μB per atom.", "The remaining notes are on the crystal's structure and ground state.", "The magnetic order is undecided, since the lowest states are too close to rank with confidence. DFT often gives a metal weak moments that the real one lacks, so this one's may not be real."]}, "run_times": {"this_property": ["r²SCAN relaxation in a fixed cell, 7 runs (21 atoms, 432 k-points, spin-polarised): from 70 s (2 steps) to 6.4 min (5 steps) on 16 vCPUs (AMD EPYC), summing to 23 min."]}}